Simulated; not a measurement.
{"material": "amorphous Ag₂₁Te₇₉", "nominal_atomic_percent": {"Ag": 21.0, "Te": 79.0}, "how_its_cells_were_made": "The learned potential PET-MAD-S 1.6 cooled 6 melts of about 100 atoms (starting temperature 800 to 900 K) at 6.1 to 7 K/ps, under 1 GPa and with its pressure corrected to DFT's, to 45% of their starting temperature, and then to 300 K in a few ps. VASP, in r²SCAN+rVV10 without spin, then relaxed each glass's atoms and volume at 0 K. The melts were cooled under a load, which was chosen to bring six trial glasses near their measured densities. So fast a quench leaves more disorder than a real glass has, and the composition may really crystallise or unmix.", "cell": "Number 4 of 6. One cell's values scatter about the glass's.", "atoms_in_the_cell": {"Ag": 20, "Te": 77}, "structure": {"method": "A learned potential's quench, last relaxed in r²SCAN+rVV10 by our DFT code.", "cubic_cell_side_angstrom": 14.413, "positions_angstrom": {"Ag": [[10.56, 13.94, 12.02], [5.47, 7.32, 10.01], [4.68, 3.5, 11.84], [1.17, 0.59, 13.06], [11.13, 6.36, 5.93], [7.15, 9.04, 0.18], [0.48, 4.7, 7.94], [6.49, 12.14, 5.23], [0.49, 10.93, 12.27], [7.27, 12.12, 9.57], [7.0, 9.2, 4.73], [11.98, 3.44, 1.91], [14.03, 12.54, 9.82], [6.31, 2.65, 1.25], [13.54, 6.71, 13.23], [12.02, 8.89, 5.11], [2.93, 8.98, 14.13], [6.48, 0.65, 5.06], [7.19, 5.94, 4.03], [9.5, 11.6, 1.9]], "Te": [[0.25, 0.3, 1.5], [3.55, 12.68, 8.23], [1.84, 13.94, 4.8], [2.77, 3.44, 9.78], [11.39, 10.02, 0.12], [12.73, 9.12, 12.13], [6.74, 4.85, 10.05], [3.18, 7.03, 5.12], [13.38, 5.27, 10.22], [11.98, 3.71, 6.63], [13.44, 13.4, 12.33], [8.65, 9.06, 2.55], [3.97, 3.13, 2.82], [8.79, 1.76, 11.92], [11.26, 9.24, 7.85], [8.9, 1.41, 3.59], [10.98, 7.23, 3.01], [5.34, 8.11, 12.74], [10.3, 1.42, 6.69], [1.43, 9.58, 3.78], [5.48, 11.08, 1.05], [8.01, 4.28, 7.55], [13.03, 11.14, 3.97], [1.87, 3.58, 5.84], [14.1, 0.71, 8.39], [7.54, 11.89, 13.33], [14.38, 2.87, 11.46], [5.19, 9.18, 6.81], [14.02, 2.58, 4.46], [0.43, 3.2, 1.74], [3.74, 11.58, 5.46], [3.09, 9.46, 9.76], [2.9, 6.36, 0.94], [5.23, 0.46, 14.3], [3.1, 2.26, 14.02], [2.91, 14.31, 10.67], [1.41, 8.33, 11.83], [4.3, 0.36, 3.23], [8.87, 1.66, 0.41], [9.71, 4.19, 3.39], [6.03, 0.89, 11.43], [13.65, 11.93, 0.45], [0.31, 7.85, 1.69], [9.56, 8.0, 11.09], [13.64, 5.82, 3.3], [11.42, 5.06, 13.96], [10.63, 13.75, 0.54], [8.88, 10.76, 6.1], [1.3, 5.02, 13.41], [2.86, 6.33, 9.3], [5.48, 11.22, 11.54], [6.32, 1.58, 8.57], [5.85, 3.56, 4.92], [10.83, 4.72, 9.13], [7.01, 12.84, 2.61], [13.71, 13.14, 6.22], [9.49, 7.88, 13.87], [7.0, 9.38, 8.9], [9.66, 11.57, 10.95], [5.11, 7.72, 3.29], [2.72, 1.01, 7.07], [7.81, 4.92, 1.34], [13.74, 8.34, 8.78], [7.55, 13.76, 7.4], [2.64, 10.95, 1.68], [13.98, 6.97, 6.17], [8.45, 6.79, 6.41], [4.41, 5.13, 6.89], [5.35, 5.45, 13.78], [2.92, 12.39, 12.71], [12.11, 2.5, 13.12], [1.14, 10.93, 8.24], [12.04, 0.59, 2.66], [11.38, 0.7, 9.25], [10.47, 12.4, 4.48], [11.37, 12.02, 8.63], [9.04, 5.18, 11.76]]}}, "density": {"method": "The volume that VASP's r²SCAN+rVV10 gave after the learned potential's quench.", "known_error": "It was about 4% under the measured density in 32 chalcogenide glasses and films.", "g_per_cm3": 6.65}, "thermal_conductivity": {"method": "Calculated by the harmonic theory of Allen and Feldman, in r²SCAN+rVV10 without spin, by our plane-wave PAW DFT code. That relaxed the cell's atoms again at its volume, to 0.003 eV/Å, and found its force constants by perturbation theory, at 420 eV and Γ. They were interpolated to 4×4×4 wavevectors. The long-ranged forces of the Born charges are left out in this cell, where the filled and empty levels at that k-point, which may be a defect's, lie within 0.5 eV, and the levels there are smeared by 0.05 eV. A mode's diffusivity sums its couplings to the others by the heat flux, and we gave that sum's delta function a Gaussian's standard deviation of 0.28 meV, which is four spacings of the lower half of the modes. The modes have Bose–Einstein statistics, and the structure is frozen at every temperature. Anharmonicity, the long free paths of sound waves, any electrons' heat and a film's interfaces are left out.", "known_error": "It usually reads low, and it failed its check on changes. For about 35 chalcogenide glasses and films at room temperature, it gave a median of about 0.75 of the measured value, and 0.6 to 1.15 for eight in ten. Most bulk selenides read about 0.7, as did Ge₂Sb₂Te₅, the best-measured film, while one laboratory's films and two Te-rich glasses mostly read high. It followed the changes among bulk Ge–Ga–Se glasses, but among like tellurides it did worse than assuming none. Other temperatures are unchecked, and many such glasses soften or crystallise below 600 K.", "at_300_k_w_per_m_k": 0.185, "along_x_y_and_z_at_300_k_w_per_m_k": [0.184, 0.187, 0.185], "by_temperature_w_per_m_k": {"100 K": 0.174, "150 K": 0.181, "200 K": 0.183, "250 K": 0.185, "300 K": 0.185, "400 K": 0.186, "500 K": 0.186, "600 K": 0.187}}, "run_times": ["r²SCAN+rVV10 relaxation, perturbation theory and Allen–Feldman sums in our DFT code (97 atoms): 4,303 s on 16 vCPUs (AMD EPYC)."]}